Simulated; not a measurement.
{"subject": "4H-SiC with Se on 2.78% of the C sites (1.3×10²¹ cm⁻³)", "series": ["Dopants on 2.78% of the C sites of 4H-SiC (1.3×10²¹ cm⁻³)", "Se on C in 4H-SiC"], "host": {"name": "4H-SiC", "space_group": "P6_3mc", "conventional_vectors_ang": {"a": [1.539, -2.665, 0.0], "b": [-3.078, 0.0, 0.0], "c": [0.0, 0.0, -10.077]}, "about": "Its lattice was relaxed beforehand in our DFT code, with r²SCAN.", "conduction_edge_at": "M", "valence_edge_at": "Γ"}, "cell": {"about": "One neutral dopant in a periodic cell with the undoped lattice, so the dopants form an ordered array, all of them substitutional, with no pairs, clusters or compensating defects. It doesn't show whether so much can be dissolved, or how much of it would be active in a real sample. In particular, one neutral dopant can't form a negative DX centre by taking another's electron.", "formula": "Si36C35Se", "nearest_dopants_apart_ang": 9.2, "vectors_ang": [[9.233, 0.0, 0.0], [-4.617, 7.996, 0.0], [0.0, 0.0, 10.077]]}, "structure": {"method": "r²SCAN in VASP 6.6.1 (our patched build), on a k-mesh of 3×3×3, through Γ, with our own optimiser. PBEsol first relaxed 12 starts with no symmetry in a cell of 72 atoms: the dopant on each of the 2 distinct sites, and on the best one or two, with its neighbours moved out or in, with a bond broken in either of two ways, and shaken. r²SCAN then relaxed the lowest few there, each with the symmetry that it nearly had, and the best once more with no symmetry and a bond stretched. A form with less symmetry is taken only if it's lower by about 0.03 eV. In r²SCAN, a dopant whose valence differs from the replaced atom's began with a moment, and unless one is given lost it, or was lower without it. A hybrid's own relaxation, which wasn't run, might trap a carrier that this leaves free.", "known_error": "The search can miss a lower form for a dopant with two or more spare electrons. ", "site": "C 2b, beside 4 Si (hexagonal)", "point_group": "m", "keeps_the_site's_symmetry": false, "dopant's_move_ang": 0.12, "bonds_ang": ["Si 2.229", "Si 2.229", "Si 2.239", "Si 2.434"], "the_replaced_atom's_bonds_ang": ["Si 1.883", "Si 1.883", "Si 1.883", "Si 1.895"], "atoms_near_the_dopant_ang": ["Se 0.000 0.000 0.000", "Si -1.892 0.961 0.680", "Si -0.114 -2.120 0.680", "Si -0.096 -0.056 -2.236", "Si 1.986 1.147 0.815", "C 3.017 -0.103 -0.088", "C 1.419 2.664 -0.088", "C 1.427 0.824 2.551", "C -1.648 2.632 -0.048", "C 1.456 -2.743 -0.048", "C -1.658 0.847 2.504", "C -0.096 -1.859 2.504", "C 1.463 0.845 -2.630", "C -1.659 0.844 -2.612", "C -0.099 -1.859 -2.612", "C -3.225 -0.053 -0.040", "C -1.658 -2.767 -0.040", "Si 1.448 -0.948 3.100", "Si -0.090 3.502 0.580", "Si -0.097 1.728 3.100", "Si 2.988 -1.830 0.580", "Si 2.987 -0.062 -1.955", "Si 1.440 2.618 -1.955", "Si -1.650 -0.953 3.096", "Si -1.637 2.617 -1.952", "Si 1.448 -2.727 -1.952", "Si -3.183 -1.838 0.584", "Si -3.188 -0.055 -1.933", "Si -1.641 -2.734 -1.933"], "other_forms": [{"energy_over_it_eV": 0.22, "site": "C 2a, beside 4 Si (quasi-cubic)", "point_group": "m", "keeps_the_site's_symmetry": false, "dopant's_move_ang": 0.12, "bonds_ang": ["Si 2.233", "Si 2.233", "Si 2.242", "Si 2.441"]}, {"energy_over_it_eV": 0.27, "site": "C 2b, beside 4 Si (hexagonal)", "point_group": "3m", "keeps_the_site's_symmetry": true, "dopant's_move_ang": 0.03, "bonds_ang": ["Si 2.250", "Si 2.262", "Si 2.262", "Si 2.262"]}, {"energy_over_it_eV": 0.27, "site": "C 2b, beside 4 Si (hexagonal)", "point_group": "3m", "keeps_the_site's_symmetry": true, "dopant's_move_ang": 0.04, "bonds_ang": ["Si 2.247", "Si 2.270", "Si 2.270", "Si 2.270"], "moment_bohr_magnetons": 0.65}], "notes": ["Another site or form lies close, and the other methods might prefer it."]}, "lattice_strain": {"method": "r²SCAN in VASP 6.6.1 (our patched build): the doped cell's stress, less the undoped cell's and corrected for the plane waves' cutoff and the forces left on its atoms, over the host's stiffness. This is the strain that would free the cell, to first order, averaged over the dopant's orientations. It includes the free carriers' own effect. The bands below are at the undoped lattice, and the gap's further change is the undoped host's under this strain, in r²SCAN.", "known_error": "Against measured lattices, for 17 dopants in Si, Ge, diamond, GaAs, GaSb and two oxides, the median error in the strain over the dopants' density was 0.25 Å³, or 9%, with every sign right, which passed our check. In those oxides, Nb's in SrTiO₃ was 1% too large, and Sn's in In₂O₃ 37% too small. It has no layered host.", "mean_linear_strain_percent": 0.665, "by_axis_percent": {"across c": 0.662, "along c": 0.67}, "linear_strain_over_the_dopants'_density_ang3": 4.95, "gap's_further_change_eV": -0.01}, "bands": {"method": "Each method is a self-consistent run in VASP 6.6.1 (our patched build) on the structure above, with a Gaussian smearing of 0.08 eV and no spin–orbit coupling. Our own script unfolds its orbitals by projecting them on the host's Bloch states. A doped cell's band edge is where most of the weight of the host's edge state has gone, so the dopant's own states may lie in the gap beyond it. Where the dopant splits degenerate states, an edge or valley is the mean of those that fold onto one k-point of the cell. Changes are from the same cell with no dopant, and an edge's own shift is against the mean potential at the cores of the host's atoms beyond the dopant's neighbours. A share on an atom is that of the weight within all the atoms' spheres. Carriers count as free where over half of their orbital (or 35%, if that gives a whole number of them) lies on the host's few states nearest the edge, or nearly all on its nearest dozen, and the edge itself holds some. Two filled orbitals that share one such state evenly count as one. The plane waves reach 430 eV, with the PAW files C_GW, Se_GW and Si_GW. Levels are from the doped cell's valence edge, and their ranges are over the k-points that were run. The dopant's own are the states with over a quarter of their weight on it, within the energies that were looked at. For these levels, an edge that isn't well defined is taken as the undoped cell's, aligned by the potential at the cores, or, in a cell with no free carriers or partly filled band, as its lowest empty level, if that is higher.", "known_error": "Which of a dopant's carriers are bound, and its own levels, weren't checked against measurements, and one dopant in a cell can't be a mixture of charge states. Mo on 6.25% of In₂O₃'s In sites has no free electrons here in HSE06, though measured Mo-doped films have 2 to 5×10²⁰ cm⁻³. In our tests on F in ZnO and Al in Si, a cutoff of 620 eV with finer grids moved the meta-GGAs' change of gap, Fermi level and mass by at most 1%. For Al in 54 atoms of Si, a finer k-mesh moved HSE06's by 3%, 1% and under 1%. The array's shape matters. For 147 dopants in two shapes of cell, scaled to one concentration, r²SCAN's change of gap differed by a median of 0.012 eV (28% of it), and for one in ten by over 0.04 eV, or more than its own size.", "HSE06, a screened hybrid": {"k_mesh": "2×2×2, shifted off Γ", "spin": "It was run without spin.", "outcome": "It gives no free carriers.", "undoped_gap_eV": 3.137, "conduction_edge": {"note": "It isn't well defined, since the dopant spreads its weight over levels that lie well apart.", "split_between": [{"shift_eV": -0.972, "weight_percent": 28}, {"shift_eV": -0.074, "weight_percent": 49}, {"shift_eV": 0.42, "weight_percent": 17}]}, "valence_edge": {"shift_eV": 0.007, "weight_kept_percent": 91, "on_the_dopant_percent": 7.5, "split_between": [{"shift_eV": -0.027, "weight_percent": 48}, {"shift_eV": 0.044, "weight_percent": 43}]}, "gap_between_the_cell's_filled_and_empty_bands_at_the_k_points_run_eV": 0.723, "impurity_bands_in_the_gap": [{"range_at_its_few_k_points_eV": [1.9, 2.33], "on_the_dopant_percent": 3, "on_its_neighbours_percent": 25, "can_hold_electrons": 2}], "energies_looked_at_eV": [-1.1, 6.2], "notes": ["Its k-mesh is too coarse to give a wide band's mean level or filling, and may part one such band into several entries."]}, "r²SCAN, a meta-GGA": {"k_mesh": "6×6×6, shifted off Γ", "spin": "It was run without spin.", "outcome": "It gives no free carriers.", "undoped_gap_eV": 2.605, "conduction_edge": {"note": "It isn't well defined, since the dopant spreads its weight over levels that lie well apart.", "split_between": [{"shift_eV": -0.709, "weight_percent": 33}, {"shift_eV": -0.064, "weight_percent": 47}, {"shift_eV": 0.458, "weight_percent": 13}]}, "valence_edge": {"shift_eV": 0.002, "weight_kept_percent": 91, "on_the_dopant_percent": 7.1, "split_between": [{"shift_eV": -0.03, "weight_percent": 48}, {"shift_eV": 0.036, "weight_percent": 44}]}, "gap_between_the_cell's_filled_and_empty_bands_at_the_k_points_run_eV": 0.342, "impurity_bands_in_the_gap": [{"mean_eV": 1.95, "range_eV": [1.69, 2.2], "filled_percent": 100, "on_the_dopant_percent": 3, "on_its_neighbours_percent": 24, "can_hold_electrons": 2}], "energies_looked_at_eV": [-1.0, 5.5]}, "TASK, a meta-GGA made for band gaps": {"k_mesh": "6×6×6, shifted off Γ", "spin": "It was run without spin.", "outcome": "It gives no free carriers.", "undoped_gap_eV": 2.955, "conduction_edge": {"note": "It isn't well defined, since the dopant spreads its weight over levels that lie well apart.", "split_between": [{"shift_eV": -0.876, "weight_percent": 31}, {"shift_eV": -0.032, "weight_percent": 49}, {"shift_eV": 0.464, "weight_percent": 13}]}, "valence_edge": {"shift_eV": -0.002, "weight_kept_percent": 92, "on_the_dopant_percent": 6.9, "split_between": [{"shift_eV": -0.033, "weight_percent": 48}, {"shift_eV": 0.031, "weight_percent": 44}]}, "gap_between_the_cell's_filled_and_empty_bands_at_the_k_points_run_eV": 0.562, "conduction_band_at_the_level_that_one_electron_for_each_dopant_would_reach": {"slope_over_the_undoped_band's": 0.8, "at_each_pair_of_k_points": [0.31, 0.93, 0.93], "with_only_the_seven_nearest_put_down_to_the_array": 0.75, "with_the_array's_own_slowing": 0.67, "weight_kept_percent": 66, "on_the_dopant_percent": 3.6, "mostly_in_its_shell": "p", "on_the_replaced_atom_when_undoped_percent": 0.6}, "impurity_bands_in_the_gap": [{"mean_eV": 2.11, "range_eV": [1.84, 2.36], "filled_percent": 100, "on_the_dopant_percent": 3, "on_its_neighbours_percent": 24, "can_hold_electrons": 2}], "energies_looked_at_eV": [-1.1, 6.1]}, "LAK, a meta-GGA made for gaps and bonding": {"k_mesh": "6×6×6, shifted off Γ", "spin": "It was run without spin.", "outcome": "It gives no free carriers.", "undoped_gap_eV": 3.008, "conduction_edge": {"note": "It isn't well defined, since the dopant spreads its weight over levels that lie well apart.", "split_between": [{"shift_eV": -0.918, "weight_percent": 28}, {"shift_eV": -0.085, "weight_percent": 50}, {"shift_eV": 0.373, "weight_percent": 15}]}, "valence_edge": {"shift_eV": 0.009, "weight_kept_percent": 91, "on_the_dopant_percent": 7.3, "split_between": [{"shift_eV": -0.025, "weight_percent": 47}, {"shift_eV": 0.047, "weight_percent": 43}]}, "gap_between_the_cell's_filled_and_empty_bands_at_the_k_points_run_eV": 0.581, "impurity_bands_in_the_gap": [{"mean_eV": 2.1, "range_eV": [1.83, 2.33], "filled_percent": 100, "on_the_dopant_percent": 3, "on_its_neighbours_percent": 24, "can_hold_electrons": 2}], "energies_looked_at_eV": [-1.1, 5.9]}, "agreement": "The methods agree on the number of free carriers."}, "run_times": ["PBEsol relaxation of a doped cell in VASP, 12 runs (72 atoms): 152 to 472 s each on 8 vCPUs (AMD EPYC, Intel Xeon).", "r²SCAN relaxation of a doped cell in VASP, 5 runs (72 atoms): 613 to 883 s each on 32 vCPUs (AMD EPYC, Intel Xeon).", "r²SCAN bands of the doped cell in VASP (72 atoms): 1,281 s on 32 vCPUs (Intel Xeon).", "r²SCAN stress of the doped cell in VASP (72 atoms): 1,203 s on 32 vCPUs (AMD EPYC).", "r²SCAN stress of the undoped cell in VASP (72 atoms): 927 s on 32 vCPUs (AMD EPYC).", "r²SCAN bands of the undoped cell in VASP (72 atoms): 503 s on 32 vCPUs (AMD EPYC).", "r²SCAN bands of the undoped cell with carriers in a uniform background in VASP (72 atoms): 557 s on 32 vCPUs (AMD EPYC).", "TASK bands of the doped cell in VASP (72 atoms): 1,461 s on 32 vCPUs (AMD EPYC).", "TASK bands of the undoped cell in VASP (72 atoms): 345 s on 32 vCPUs (Intel Xeon).", "TASK bands of the undoped cell with carriers in a uniform background in VASP (72 atoms): 587 s on 32 vCPUs (AMD EPYC).", "LAK bands of the doped cell in VASP (72 atoms): 1,003 s on 32 vCPUs (Intel Xeon).", "LAK bands of the undoped cell in VASP (72 atoms): 442 s on 32 vCPUs (AMD EPYC).", "LAK bands of the undoped cell with carriers in a uniform background in VASP (72 atoms): 535 s on 32 vCPUs (AMD EPYC).", "HSE06 bands of the doped cell in VASP (72 atoms): 2,176 s on 32 vCPUs (AMD EPYC).", "HSE06 bands of the undoped cell in VASP (72 atoms): 2,365 s on 32 vCPUs (AMD EPYC).", "HSE06 bands of the undoped cell with carriers in a uniform background in VASP (72 atoms): 2,431 s on 32 vCPUs (AMD EPYC)."]}